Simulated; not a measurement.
{"formula": "Fe3Ni3B2", "space_group": "P2_1", "property": "magnetic ground state among collinear orders", "method": {"name": "r²SCAN", "program": "dft", "known_error": "On metals of V to Ni other than oxides and halides in our tests, it told rightly whether a magnet has a net moment or is an antiferromagnet in 82 of 96, made strong magnets' net moments 14% too large on average, and gave moments to 13 of 22 that have no magnetic order. Its competing phases and elements may have used any of our builds. Put on one zero, their energies agreed within 0.13 meV per atom in nine of ten, but about one magnetic run in fifty ended in another state."}, "notes": ["The moments are spins alone, and a site's is that within a sphere whose radius is about 0.4 of its atom's shortest bond.", "A label such as Fe1 counts that element's sites, in the structure's order.", "Moments that are too large can reverse the polarisation's sign, as they do in iron.", "r²SCAN puts the magnetic metals Cr, Fe and Co too low in energy beside many of their compounds, so one that has been made can seem unstable, most of all where that element is among its competing phases.", "In our tests r²SCAN made most magnetic metals' net moments too large, a few by over half. A weak moment can be several times too large, and even a large one may not be real."], "caution": "Some of these results are doubtful; see the notes after them.", "structure": {"cell": {"a": 4.454, "b": 5.247, "c": 6.586, "beta": 89.71}, "sites": [["Fe", "2a", 0.0979, 0.0015, 0.1897], ["Fe", "2a", 0.0991, 0, 0.812], ["Fe", "2a", 0.4003, 0.3575, 0.306], ["Ni", "2a", 0.1195, 0.7043, 0.4973], ["Ni", "2a", 0.3836, 0.654, 0.003], ["Ni", "2a", 0.4053, 0.3643, 0.6832], ["B", "2a", 0.205, 0.3059, 0.9946], ["B", "2a", 0.2995, 0.0582, 0.506]], "relaxed_in": "r²SCAN", "starting_structure": "a calculated one from the Materials Project"}, "values": {"magnetic_order": "ferromagnetic", "kind_of_order_is_decided_in_this_method": true, "net_moment_μB_per_formula_unit": 8.3, "magnetisation_T": 1.26, "site_moments_μB": {"Fe1": 2.59, "Fe2": 2.4, "Fe3": 2.48, "Ni1": 0.43, "Ni2": 0.34, "Ni3": 0.45, "B1": -0.14, "B2": -0.11}, "spin_polarisation_at_fermi_level_percent": -38, "list_of_orders": [{"order": "parallel spins", "energy_meV_per_magnetic_atom": 0}, {"order": "spins opposed in none of the Fe1–Fe3 pairs at 2.43 Å, none of the Fe2–Fe3 pairs at 2.47 Å, none of the Fe1–Fe2 pairs at 2.49 Å, none at 2.76 Å and all of the Fe3–Fe3 pairs at 3.77 Å", "energy_meV_per_magnetic_atom": 47}, {"order": "spins opposed in none of the Fe1–Fe3 pairs at 2.43 Å, half of the Fe2–Fe3 pairs at 2.47 Å, none of the Fe1–Fe2 pairs at 2.49 Å, none at 2.76 Å and none of the Fe3–Fe3 pairs at 3.77 Å", "energy_meV_per_magnetic_atom": 90}, {"order": "spins opposed in all of the Fe1–Fe3 pairs at 2.43 Å, half of the Fe2–Fe3 pairs at 2.47 Å, none of the Fe1–Fe2 pairs at 2.49 Å, none at 2.76 Å and none of the Fe3–Fe3 pairs at 3.77 Å", "energy_meV_per_magnetic_atom": 169}]}, "ground_state": {"method": "r²SCAN", "program": "dft", "energy_above_hull_meV_per_atom": 66}, "notes_on_the_results": {"notes": ["By their coarse meshes of k-points, the list's energies can be several meV off.", "The polarisation is averaged over about 0.1 eV, and is negative since it favours the minority spin.", "This is the lowest state found from 41 collinear starts. The list's distances and energies, per Fe, are from rougher runs with fewer k-points, on the structure relaxed from parallel spins. With the two compared states relaxed and with the full k-points, the best other state lies 44 meV per Fe higher. The list leaves out further states, from +94 up."]}}